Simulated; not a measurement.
{"formula": "SrMgF4", "space_group": "P2_1", "property": "refractive index and optical absorption", "method": {"name": "r²SCAN by independent particles, moved to HSE06's gap, without excitons, local fields, phonons or spin–orbit coupling", "program": "dft", "known_error": "In our tests on 54 crystals with direct gaps over 1.2 eV, it missed the refractive index measured below the gap by 3% on average, while Abbe numbers were about a quarter too high, and absorption near the edge was often only half the measured."}, "notes": ["The onsets rest on HSE06's gap, which is too narrow in such halides, and leave out excitons, which lower a real edge and so take back part of that error. In our tests on five, that gap lay from 1.5 eV under the measured edge of absorption to 0.3 above it.", "The remaining notes are on the crystal's structure and ground state.", "The gap of a halide in r²SCAN is typically 25 to 35% too narrow, by our tests."], "values": {"refractive_index_at_long_wavelengths": 1.43, "electronic_permittivity": 2.05, "refractive_index_at_589_nm": 1.44, "refractive_index_at_589_nm_by_polarisation": {"perpendicular to the bc plane": 1.43, "along b": 1.44, "along c": 1.44}, "birefringence_at_long_wavelengths": 0.014, "birefringence_at_589_nm": 0.014, "abbe_number": 120, "onset_of_direct_absorption_at_1_per_μm_eV": 9.32, "onset_above_band_gap_eV": 0.23, "onset_of_direct_absorption_at_10_per_μm_eV": 9.99, "direct_absorption_at_589_nm_per_μm": 0, "efficiency_of_an_ideal_solar_cell_0.5_μm_thick_by_direct_absorption_percent": 0.0}, "structure": {"cell": {"a": 7.473, "b": 16.888, "c": 7.801, "beta": 105}, "sites": [["Sr", "2a", 0.1576, 0, 0.1632], ["Sr", "2a", 0.1521, 0.67, 0.6604], ["Sr", "2a", 0.1681, 0.3349, 0.6652], ["Sr", "2a", 0.1821, 0.6799, 0.1679], ["Sr", "2a", 0.2151, 0.0187, 0.683], ["Sr", "2a", 0.2318, 0.3542, 0.1828], ["Mg", "2a", 0.3263, 0.8596, 0.4563], ["Mg", "2a", 0.3262, 0.8571, 0.9559], ["Mg", "2a", 0.3319, 0.1936, 0.9598], ["Mg", "2a", 0.3387, 0.1927, 0.4557], ["Mg", "2a", 0.3383, 0.5245, 0.4621], ["Mg", "2a", 0.3428, 0.5251, 0.9584], ["F", "2a", 0.0892, 0.9198, 0.8712], ["F", "2a", 0.0958, 0.5839, 0.3864], ["F", "2a", 0.0984, 0.9248, 0.4287], ["F", "2a", 0.1006, 0.2591, 0.9276], ["F", "2a", 0.113, 0.2598, 0.3744], ["F", "2a", 0.1118, 0.5888, 0.9134], ["F", "2a", 0.16, 0.7656, 0.4276], ["F", "2a", 0.171, 0.1002, 0.4007], ["F", "2a", 0.172, 0.4334, 0.9029], ["F", "2a", 0.177, 0.0989, 0.9388], ["F", "2a", 0.2124, 0.4256, 0.446], ["F", "2a", 0.2091, 0.756, 0.9098], ["F", "2a", 0.275, 0.1906, 0.6921], ["F", "2a", 0.2763, 0.859, 0.1942], ["F", "2a", 0.3372, 0.5467, 0.7099], ["F", "2a", 0.3495, 0.507, 0.2118], ["F", "2a", 0.3821, 0.8705, 0.7192], ["F", "2a", 0.3841, 0.2072, 0.2193], ["F", "2a", 0.4206, 0.9723, 0.4557], ["F", "2a", 0.4237, 0.9681, 0.0051], ["F", "2a", 0.4312, 0.3054, 0.9497], ["F", "2a", 0.4344, 0.634, 0.4464], ["F", "2a", 0.4515, 0.2982, 0.5249], ["F", "2a", 0.4521, 0.63, 0.0381]], "relaxed_in": "r²SCAN", "starting_structure": "a measured one from the Crystallography Open Database"}, "ground_state": {"method": "r²SCAN", "program": "dft", "energy_above_hull_meV_per_atom": 16, "magnetic_order": "none"}, "notes_on_the_results": {"notes": ["Every transition is moved up by 1.37 eV, which makes the least direct gap 9.09 eV, as in HSE06. That is also its band gap.", "The transition across r²SCAN's least direct gap, at Γ, is weak: its Kane energy 2|p|²/m is 0.79 eV, as a mean over polarisations. That is summed over the 2 transitions within about 0.03 eV of the lowest. The first transition at that point whose mean Kane energy is 1 eV or more lies 0.30 eV higher.", "Some polarisation reaches 1 per μm at 9.13 eV, and at 9.44 eV all of them do, a spread of 0.31 eV. The first polarisation lies perpendicular to the bc plane and the last along b, 90° apart.", "Up to 16 eV, the mean ε₂, smoothed by 0.1 eV, has a peak of 2.6 at 13.5 eV."]}, "run_times": {"this_property": ["HSE06 single point with band energies (72 atoms, 6 k-points, bands at 6 k-points): 95 s on 32 vCPUs (Intel Xeon).", "r²SCAN single point with independent-particle optics, 2 runs (72 atoms, 18 k-points): 84 s (1 k-point for the optics, 227 empty bands) and 65 min (309 empty bands, k·p interpolation between the k-points) on 16 vCPUs.", "Together these used 19 vCPU-hours."]}}